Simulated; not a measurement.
{"formula": "FeGe", "space_group": "C2/m", "property": "lattice thermal conductivity", "of": {"temperature_K": 300}, "method": {"name": "the phonons' Boltzmann equation with three-phonon, four-phonon and isotope scattering but none by electrons or spins, and wave-like tunnelling between branches, on forces from r²SCAN", "program": "The DFT code, phono3py 4.13 and FourPhonon 1.3, with our own scripts for the force constants", "known_error": "In our test on six metals, against the lattice's part in published calculations that have the electrons' scattering, three came within 15% and three were about 2 to 4 times too high, and four carbides and nitrides that we checked for their high values were 4 to 9 times too high."}, "notes": ["The conductivity is a mean over directions, for the perfect lattice as it is at 0 K, whether or not that survives to this temperature.", "The force constants were fitted to the forces in 174 randomly displaced supercells, without the long-range forces of Born charges, which need a gap.", "The forces are those of the ferromagnetic state that was calculated, at 0 K. Heat that the spins carry is left out, and so is their scattering of phonons. That scattering would lower the lattice's part, above all where the spins are disordered.", "In r²SCAN the crystal has no gap, or one of under 0.1 eV. Heat that electrons carry, which is most of a good metal's, is left out, and so is their scattering of phonons. In our test, InAs, InSb and black phosphorus, whose calculated gaps are under 0.1 eV, came within 13% of their measured conductivities. Cu, TiC and θ-TaN came within 15% of the lattice's part in published calculations that have that scattering, but W was 4 times as high. Al was about 2 to 3.5 times as high as published even without it. TiN, HfN, TaC and NbC, which were checked for their high values, were 4 to 9 times as high as published lattice parts.", "The strongest bonds set the cubic forces' share, which says little of a loosely held atom.", "The carriers' medians are weighted by the heat that each mode carries, and that of the free path needn't be the product of the other two. These medians follow whichever modes still carry the heat, so more scattering can raise them.", "Branches are counted from the lowest at each wavevector.", "The phonons' mesh has 1,430 wavevectors, and a listed mode's share of the heat is that of all its equivalent wavevectors together. The modes nearest Γ also stand for the longer waves that the mesh misses, so their shares, and those of the lowest frequencies, depend on the mesh.", "Tunnelling between branches is in the conductivity, and is left out of the shares of the heat and of the medians.", "The grains' walls are taken to scatter every phonon. The values by axis within one grain have the bulk crystal's tunnelling.", "An element's sites are numbered in the order in which the structure lists them.", "The heat capacity and the diffusivity too are the vibrations' alone.", "The supercells' electrons are smeared by 0.2 eV, which weakens any anomaly that comes from the Fermi surface.", "Wavevectors q are in the reciprocal axes of the conventional cell.", "The remaining notes are on the crystal's structure and ground state.", "A real form can lie above another if it is made at high pressure or temperature. DFT can also misrank two forms, as r²SCAN puts rutile above anatase, and hcp Co above bcc.", "r²SCAN puts the magnetic metals Cr, Fe and Co too low in energy beside many of their compounds, so one that has been made can seem unstable, most of all where that element is among its competing phases.", "r²SCAN can give a metal moments that are too large, or that the real one lacks, and can choose the wrong order."], "caution": "The crystal's structure or ground state is in some doubt; see the notes after the results.", "values": {"conductivity_W_per_m_K": 4.6, "conductivity_by_axis_W_per_m_K": {"a": 3.1, "b": 5.0, "c": 5.6}, "principal_conductivities_W_per_m_K": [3.0, 5.0, 5.7], "isotopically_pure_conductivity_W_per_m_K": 4.6, "conductivity_in_100_nm_grains_W_per_m_K": 3.6, "conductivity_by_axis_within_one_100_nm_grain_W_per_m_K": {"a": 2.1, "b": 4.2, "c": 4.5}, "frequency_below_which_heat_is_carried_in_100_nm_grains_cm-1": {"50%": 95, "90%": 215}, "percent_of_heat_by_the_lowest_three_branches_in_100_nm_grains": 49, "lattice_thermal_diffusivity_mm2_per_s": 1.7, "isochoric_heat_capacity_MJ_per_m3_K": 2.73, "heat_carriers": {"median_free_path_nm": 11, "median_speed_km_per_s": 2.4, "median_lifetime_ps": 4.6, "percent_of_heat_capacity_that_carries_half_the_heat": 2.3}, "frequency_below_which_heat_is_carried_cm-1": {"50%": 75, "90%": 206}, "percent_of_heat_by_frequency_cm-1": {"0 to 25": 9, "25 to 50": 24, "50 to 75": 16, "75 to 100": 12, "100 to 125": 8, "125 to 150": 7, "150 to 175": 6, "175 to 200": 5, "200 to 225": 6, "225 to 250": 3, "over 250": 3}, "percent_of_heat_by_branch": {"1": 17, "2": 23, "3": 20, "4": 4, "5": 5, "6": 3, "7 to 24": 29}, "modes_that_carry_the_most_heat": [{"branch": 3, "at": "q = (1/5, 0, 0)", "equivalent_wavevectors": 2, "frequency_cm-1": 29, "speed_km_per_s": 4.9, "lifetime_ps": 44, "percent_of_heat": 2.1}, {"branch": 3, "at": "q = (0, 0, 1/11)", "equivalent_wavevectors": 2, "frequency_cm-1": 36, "speed_km_per_s": 5.6, "lifetime_ps": 27, "percent_of_heat": 1.9}, {"branch": 3, "at": "q = (0, 1/13, 1/11)", "equivalent_wavevectors": 4, "frequency_cm-1": 46, "speed_km_per_s": 5.0, "lifetime_ps": 17, "percent_of_heat": 1.6}, {"branch": 3, "at": "q = (0, 1/13, 0)", "equivalent_wavevectors": 2, "frequency_cm-1": 33, "speed_km_per_s": 4.9, "lifetime_ps": 24, "percent_of_heat": 1.3}, {"branch": 3, "at": "q = (1/5, 0, −1/11)", "equivalent_wavevectors": 2, "frequency_cm-1": 39, "speed_km_per_s": 5.3, "lifetime_ps": 22, "percent_of_heat": 1.3}, {"branch": 2, "at": "q = (1/5, 0, −1/11)", "equivalent_wavevectors": 2, "frequency_cm-1": 23, "speed_km_per_s": 3.1, "lifetime_ps": 60, "percent_of_heat": 1.3}, {"branch": 3, "at": "q = (1/5, 1/13, −1/11)", "equivalent_wavevectors": 4, "frequency_cm-1": 47, "speed_km_per_s": 4.6, "lifetime_ps": 15, "percent_of_heat": 1.2}, {"branch": 2, "at": "q = (1/5, 0, 0)", "equivalent_wavevectors": 2, "frequency_cm-1": 17, "speed_km_per_s": 2.8, "lifetime_ps": 72, "percent_of_heat": 1.2}], "heat_capacity_weighted_anharmonic_linewidth_percent_of_frequency": 1.8, "cubic_forces_at_classical_thermal_displacements_percent_of_harmonic": 18, "four_phonon_percent_of_heat_carrying_phonons_scattering": 7, "tunnelling_percent_of_conductivity": 7}, "structure": {"cell": {"a": 11.754, "b": 4.028, "c": 4.947, "beta": 104.42}, "sites": [["Fe", "2a", 0, 0, 0], ["Fe", "2c", 0, 0, 0.5], ["Fe", "4i", 0.2031, 0, 0.3712], ["Ge", "4i", 0.1898, 0, 0.8573], ["Ge", "4i", 0.4339, 0, 0.7076]], "relaxed_in": "r²SCAN", "starting_structure": "a calculated one from the Materials Project"}, "ground_state": {"method": "r²SCAN", "program": "dft", "energy_above_hull_meV_per_atom": 79, "magnetic_order": "ferromagnetic"}, "notes_on_the_results": {"notes": ["The direction of the lowest principal value lies 5° from the normal to b and c.", "The conductivity would be 7% higher without four-phonon scattering, and 1% lower in the relaxation-time approximation.", "Our own correction for the longest sound waves, which phono3py's mesh samples poorly, gives 9% of the conductivity.", "Tunnelling isn't calculated again for the mean values without four-phonon scattering, with one isotope of each element and in grains, but is held at 0.30 W/(m K).", "By the fitted force constants, the lowest optical mode at Γ is 75 cm⁻¹, moving the atoms mostly along b, with 82% of its kinetic energy on Ge (71% on Ge1 and 11% on Ge2) and 18% on Fe; and the lowest mode of the waves that double the cell, at the zone-boundary point q = (1, 0, 0), is 58 cm⁻¹, moving the atoms mostly along b, with 98% of its kinetic energy on Ge (98% on Ge1).", "A separate calculation of its harmonic spectrum, by frozen waves, found no imaginary mode at its own wavevectors.", "The remaining notes are on the crystal's structure and ground state.", "Another structure of this formula, one from the Materials Project in space group P6/mmm, lies 20 meV per atom below the crystal."]}, "run_times": {"this_property": ["Drawing of randomly displaced supercells: 2 s on 4 vCPUs (AMD EPYC).", "r²SCAN single point, 182 runs (spin-polarised): from 27 s (24 atoms, 48 k-points) to 3.4 min (24 atoms, 144 k-points) on 16 vCPUs, summing to 3.2 h.", "phono3py and FourPhonon, phonon Boltzmann transport with three-phonon scattering and randomly sampled four-phonon processes, after a fit of force constants to given forces (8 atoms, 1,430 three-phonon q-points): 6.8 min on 16 vCPUs (AMD EPYC).", "Together these used 53 vCPU-hours."]}}